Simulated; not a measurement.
{"formula": "C12H14Cl2O5S", "space_group": "P-1", "property": "band gap", "method": {"name": "HSE06, without phonons or spin–orbit coupling, but for the values that name the coupling", "program": "dft", "known_error": ""}, "notes": ["Coordinates of k are in the reciprocal axes of the conventional cell."], "values": {"band_gap_eV": 3.12, "gap_type": "indirect, but nearly direct", "valence_top_at": "zone-boundary point k = (0, 0.5, −0.5)", "conduction_bottom_at": "zone-boundary point k = (0.5, 0, −0.5)", "least_direct_gap_eV": 3.13, "least_direct_gap_at": "zone-boundary point k = (−0.5, 0.5, 0.5)", "band_gap_with_spin_orbit_eV": 3.12}, "structure": {"cell": {"a": 7.981, "b": 8.833, "c": 11.183, "alpha": 106.33, "beta": 103.83, "gamma": 103.99}, "sites": [["C", "2i", 0.0058, 0.219, 0.0988], ["C", "2i", 0.0154, 0.0846, 0.7502], ["C", "2i", 0.0239, 0.8328, 0.0361], ["C", "2i", 0.1109, 0.1516, 0.8974], ["C", "2i", 0.1462, 0.7769, 0.8612], ["C", "2i", 0.1885, 0.9406, 0.2703], ["C", "2i", 0.1948, 0.881, 0.131], ["C", "2i", 0.2097, 0.3977, 0.5413], ["C", "2i", 0.2637, 0.8406, 0.3497], ["C", "2i", 0.3187, 0.8185, 0.9545], ["C", "2i", 0.3446, 0.8701, 0.0893], ["C", "2i", 0.4311, 0.4532, 0.7859], ["H", "2i", 0.0334, 0.9652, 0.7052], ["H", "2i", 0.0762, 0.1714, 0.7071], ["H", "2i", 0.1391, 0.2495, 0.1701], ["H", "2i", 0.1107, 0.4194, 0.5909], ["H", "2i", 0.1875, 0.4339, 0.455], ["H", "2i", 0.2037, 0.2673, 0.5107], ["H", "2i", 0.2416, 0.7297, 0.7171], ["H", "2i", 0.3116, 0.4656, 0.8139], ["H", "2i", 0.3992, 0.1492, 0.3184], ["H", "2i", 0.4087, 0.8647, 0.3646], ["H", "2i", 0.4344, 0.8134, 0.9209], ["H", "2i", 0.4277, 0.3235, 0.7552], ["H", "2i", 0.4044, 0.1199, 0.8657], ["H", "2i", 0.4433, 0.4678, 0.1328], ["O", "2i", 0.1243, 0.7348, 0.7318], ["O", "2i", 0.2763, 0.1897, 0.9515], ["O", "2i", 0.2902, 0.1112, 0.3426], ["O", "2i", 0.4285, 0.7013, 0.6978], ["O", "2i", 0.4909, 0.0901, 0.82], ["S", "2i", 0.4349, 0.5238, 0.6508], ["Cl", "2i", 0.1508, 0.6201, 0.2648], ["Cl", "2i", 0.2418, 0.9023, 0.5101]], "relaxed_in": "r²SCAN+rVV10", "starting_structure": "a measured one from the Crystallography Open Database"}, "ground_state": {"method": "r²SCAN+rVV10", "program": "dft", "energy_above_hull_meV_per_atom": 225, "band_gap_eV": 2.32, "magnetic_order": "none"}, "notes_on_the_results": {"notes": ["Spin–orbit coupling doesn't change the gap in r²SCAN on this structure, and so is taken not to change HSE06's.", "The remaining notes are on the crystal's structure and ground state.", "Its volume ends 7% smaller than in the measured structure from which it began. The calculation leaves out thermal and zero-point expansion."]}, "run_times": {"this_property": ["HSE06 single point with band energies (68 atoms, 18 k-points, bands at 6 k-points): 46 s on 32 vCPUs (Intel Xeon).", "r²SCAN single point, 2 runs (68 atoms): 12 s (18 k-points) and 34 s (60 k-points) on 16 vCPUs (Intel Xeon).", "r²SCAN single point with band energies, 2 runs (68 atoms, 18 k-points): 33 s (bands at 51 k-points) and 66 s (bands at 93 k-points) on 16 vCPUs (Intel Xeon).", "r²SCAN+SOC single point with band energies (68 atoms, 18 k-points, with a search for the band edges over many further k-points): 72 s on 16 vCPUs (Intel Xeon).", "Together these used 82 vCPU-minutes.", "Of these, the runs added for a study of the band edges with spin–orbit coupling (methods run: r²SCAN, r²SCAN+SOC) used 58 vCPU-minutes.", "A calculation may also rest on runs that weren't added for it."]}}